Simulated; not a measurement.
{"formula": "VWCrRh9", "space_group": "R3m", "property": "magnetocrystalline anisotropy and orbital moments", "method": {"name": "r²SCAN with spin–orbit coupling, in the projected form, by second variation, summed by tetrahedra", "program": "dft", "known_error": "On 20 ferromagnetic metals in our tests, given their measured structures and orders, it had the measured easy direction for 16 and the anisotropy constant within a factor of two for 10, but another order can reverse its sign. r²SCAN has no unique form for spins that can tilt. On 60 random magnets with small cells, in the DFT code but with smearing, older PAW data and coarser k-meshes, the spin–orbit part in its multicollinear form, which we trust less, differed from the projected form's by a median of 21%, and had the other sign for 6. In the projected form, second variation came within 10% of self-consistent runs for 56 of the 58 of those that had both."}, "notes": ["The anisotropy is for 0 K, and includes the dipolar energy. We haven't tested the orbital moments against measurements.", "An element's sites are numbered as they come in the structure.", "The remaining notes are on the crystal's structure and ground state.", "r²SCAN puts the magnetic metals Cr, Fe and Co too low in energy beside many of their compounds, so one that has been made can seem unstable, most of all where that element is among its competing phases.", "r²SCAN can give a metal moments that are too large, or that the real one lacks, and can choose the wrong order."], "caution": "Some of these results are doubtful; see the notes after them.", "values": {"anisotropy_constant_MJ_per_m3": 0.17, "anisotropy_energy_meV_per_magnetic_atom": 0.17, "easy_axis": "c", "direction_is_clear_of_the_k_point_error": true, "spin_magnetisation_T": 0.12, "orbital_moments_μB": {"spins along c": {"W": 0.005, "Cr": 0.013, "Rh1": 0.014, "Rh2": 0.004, "Rh3": 0.008}, "spins along a": {"W": 0.003, "Cr": 0.009, "Rh1": 0.009, "Rh2": 0.007, "Rh3": 0.011}}}, "structure": {"cell": {"a": 5.398, "c": 19.559}, "sites": [["V", "3a", 0, 0, 0], ["W", "3a", 0, 0, 0.2186], ["Cr", "3a", 0, 0, 0.7796], ["Rh", "9b", 0.1679, 0.8321, 0.109], ["Rh", "9b", 0.1662, 0.8338, 0.3311], ["Rh", "9b", 0.1678, 0.8322, 0.5552]], "relaxed_in": "r²SCAN", "starting_structure": "a calculated one, made by putting other elements into a structure from the Materials Project or the Crystallography Open Database and relaxing it with the learned potential PET-OMat"}, "ground_state": {"method": "r²SCAN", "program": "dft", "energy_above_hull_meV_per_atom": 17, "magnetic_order": "ferrimagnetic"}, "notes_on_the_results": {"notes": ["Spin–orbit coupling is added to the collinear state by second variation. In r²SCAN the spin moments within atomic spheres are V −0.39, Cr 2.70, Rh1 −0.07, Rh2 −0.05, Rh3 −0.09 μB. The magnetic atoms are taken to be those of Cr.", "The easy axis is c. Spins at right angles to it, along a, cost 0.173 meV per magnetic atom more, so K = 0.169 MJ/m³, to within about 0.072 from the k-points and how they are summed.", "In meV per magnetic atom, the energy along a less that along c is made of +0.034 from spin–orbit coupling in second variation with smearing, +0.147 from removing the smearing and −0.008 from the dipolar fields between the atoms (without a sample's shape). Half the change in each element's spin–orbit energy is V −0.015, W −0.233, Cr −0.014, Rh +0.270. That splits what two elements cause together equally between them, and would add up to the first part if second order were exact. The shares leave out what removing the smearing adds, so they are at best a rough guide to which element causes the anisotropy.", "Orbital moments are means over a site's atoms, projected on orthogonalised (Löwdin) atomic orbitals, in second variation, and positive where parallel to the atom's spin.", "The anisotropy field 2|K|/M would be 3.47 T and the hardness 3.76, but no field, magnetic hardness or energy product is given as a value where μ₀M is under 0.2 T.", "The elements' parts nearly cancel, so second variation may be far off a self-consistent result.", "The dipolar part is summed over the spin density of the run without spin–orbit coupling. It leaves out each atom's field on itself, taking an atom to be all the points that lie nearest to it.", "In its projected form, r²SCAN sees the spin density only along the direction that is being tested, so a tilt of the spins away from that direction has no exchange field.", "By the DFT code's own check, second variation's spin–orbit part may be off even in sign, through terms of higher order in the coupling or too coarse a k-mesh.", "The finest k-mesh has 6,615 points. The directions' energies are summed on it by tetrahedra, which have no smearing but converge more slowly with the k-mesh. The density, the spin and orbital moments and the elements' shares have a Gaussian smearing of 0.1 eV. The PAW data and the cutoff, of 528 eV, are the defaults of the DFT code."]}, "run_times": {"this_property": ["r²SCAN single point (12 atoms, 245 k-points, spin-polarised): 31 s on 8 vCPUs (Intel Xeon).", "NumPy and SciPy, dipolar sum over the spin density: 5 s on 8 vCPUs (Intel Xeon).", "r²SCAN single point with force-theorem magnetic anisotropy, continued from the converged state, 2 runs (12 atoms, 245 k-points, spin-polarised): 3.7 min (1,960-point k-mesh for the non-self-consistent bands) and 10 min (6,615-point k-mesh for the non-self-consistent bands) on 8 vCPUs (Intel Xeon).", "Together these used 1.9 vCPU-hours."]}}